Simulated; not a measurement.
{"formula": "ScZr9Al2", "space_group": "P4/mmm", "property": "plasma frequency and Fermi velocity", "method": {"name": "r²SCAN", "program": "The DFT code and BoltzTraP2 26.3.1", "known_error": "In our tests on 28 metals, its plasma frequencies missed the measured ones by 13% in the median and were mostly too high, most of all in the magnets Fe and FeSn, at 1.7 and 2.6 times the measured."}, "notes": ["BoltzTraP2 interpolated the bands from 3465 irreducible k-points. The sums over the Fermi surface are at 300 K, without spin–orbit coupling. The plasma frequency is Drude's, unscreened. All electrons are taken to have one mean free path λ, which isn't calculated. Correlations that make electrons heavier are left out."], "values": {"plasma_frequency_eV": 2.6, "rms_fermi_velocity_1e5_m_per_s": 2.29, "resistivity_times_mean_free_path_1e-16_ohm_m2": 18.7, "lowest_plasma_frequency_eV": 2.17, "highest_plasma_frequency_eV": 2.79, "resistivity_times_mean_free_path_along_best_axis_1e-16_ohm_m2": 16.1, "resistivity_times_mean_free_path_along_worst_axis_1e-16_ohm_m2": 27.5}, "structure": {"cell": {"a": 4.436, "c": 13.317}, "sites": [["Sc", "1a", 0, 0, 0], ["Zr", "1c", 0.5, 0.5, 0], ["Zr", "2e", 0, 0.5, 0.5], ["Zr", "2h", 0.5, 0.5, 0.3391], ["Zr", "4i", 0, 0.5, 0.1746], ["Al", "2g", 0, 0, 0.3365]], "relaxed_in": "r²SCAN", "starting_structure": "a calculated one from the Alexandria database"}, "ground_state": {"method": "r²SCAN", "program": "dft", "energy_above_hull_meV_per_atom": 39, "magnetic_order": "none"}, "notes_on_the_results": {"notes": ["The plasma frequency is 2.79 eV in the ab plane and 2.17 along c, with a root mean square of 2.60. On their own k-mesh, these sums have 1.08 states per eV and atom at the Fermi level.", "The resistivity times λ is 16.1 × 10⁻¹⁶ Ω m² in the ab plane and 27.5 along c, with a harmonic mean of 18.7."]}, "run_times": {"this_property": ["r²SCAN single point with band energies, 13 runs (12 atoms, 243 k-points): from 9 s (bands at 90 k-points) to 53 s (bands at 1,320 k-points) on 16 vCPUs (AMD EPYC), summing to 5.2 min.", "BoltzTraP2, band interpolation and Boltzmann transport, 5 runs (12 atoms, 12 bands): from 2 s (90 irreducible k-points) to 16 s (1,320 irreducible k-points) on 4 vCPUs (AMD EPYC), summing to 28 s.", "BoltzTraP2, band interpolation and Boltzmann transport (12 atoms, 12 bands, 3,465 irreducible k-points): 70 s on 32 vCPUs (AMD EPYC).", "Together these used 2.0 vCPU-hours."]}}